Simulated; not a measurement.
{"step": "RuO3* → RuO2* + O*", "face": "Ru(10-15)", "about": "Part of a network of reactions for the thermal atomic layer deposition of Ru on itself. The slab was cut from the crystal at rev-vdW-DF2's lattice (a = 2.711, c = 4.276 Å), and is 7.2 Å thick, with its lowest 50% of atoms held. It has narrow (0001) terraces, between steps of both close-packed sorts. In rev-vdW-DF2's tests of this slab with Cl, CO and an adatom, a finer k-mesh than the energies' moved an energy of adsorption by up to 0.01 eV (0.6%), a wider cell (where the site was the same) by 0.01 eV (0.6%), and more held layers by 0.13 eV (7.0%), where the percentages are of those energies' mean size.", "method": "Plane-wave PAW DFT in our DFT code. rev-vdW-DF2 made the structures and vibrations, from starts that learned potentials proposed, and r²SCAN+rVV10, optB88-vdW and RPBE are single points on those structures. optB88-vdW is close kin to rev-vdW-DF2, so their agreement shows little, and RPBE has no dispersion, so it binds large fragments too weakly. A star marks what is adsorbed. Each fragment is alone in its cell on a clean face, where a film that grows is crowded and rough. Energies are electronic, with no zero-point energy unless they say so. The slab is Ru80, with its lowest 40 atoms held, in a cell of 1.35 nm² by 22.5 Å, with a dipole correction. Its k-mesh is 2×2 shifted for structures and 3×3 for energies, which are extrapolated from a Gaussian smearing of 0.2 eV. Each energy had a search for lower electronic states. rev-vdW-DF2's also tested for a magnet, and the other methods have spin only where it found one. Wavenumbers are with the slab held still, so by the reduced mass the stretch of a bond to one of its atoms is too low, by up to about half where that atom is much the lighter. Reactants and products are each at their lowest found, and apart, from runs that aren't among those timed here. Free molecules and solids were relaxed in rev-vdW-DF2 too, in cells and meshes of their own, and each method has one cutoff for them and the slab. Atoms count as bonded within 1.22 times the sum of their covalent radii plus 0.1 Å, and hollows of different stacking aren't told apart.", "search": "The learned potential PET-MAD began 18 scans and 40 guesses with the bonds half made, and refined the lowest, which it also tried at 24 other places. Another learned potential climbed from 32 copies of the lowest tops. DFT tried 2 of the lowest paths, and a lower one may exist. Moves between sites and conformers are taken to be faster than the step. One calculator jumped between all these structures, which is the likely cause of any warning on its trajectory's energy.", "known_errors": ["Against 15 barriers of small molecules on Ru, Rh, Ir and NiAl, derived from measurements (three are those of functionals that match molecular beams, one of them RPBE), the mean absolute error was 0.41 eV (46% of the mean size) in rev-vdW-DF2, 0.50 (55%) in r²SCAN+rVV10, 0.35 (39%) in optB88-vdW and 0.16 (18%) in RPBE. On average rev-vdW-DF2 put the 7 from the gas 0.56 eV (77%) too low, the 5 splittings on the surface 0.29 eV (31%) too low and the 3 recombinations 0.28 eV (22%) too high. In rev-vdW-DF2, 29 differences between them of over 0.2 eV (0.87 on average) were 58% off, and 86% had the right sign. So rev-vdW-DF2 missed our pass mark (0.2 eV and 25%, with differences under 50% off and 85% right in sign). RPBE met it. Trends between faces are barely tested. No measured case had a halogen, a precursor or a large ligand, or was on Mo or a silicide.", "In all 26 whole reactions that were checked against tabulated enthalpies (of metal halides, carbonyls and RuO₄), all four methods put the way from the gaseous precursor to the film too far uphill, by a mean 1.6 to 1.9 eV a molecule (47% to 57% of the mean size). Their spread doesn't show this error, and how it's shared among the steps is unknown.", "A random 162 steps were searched again on PET-MAD alone, about three times as hard and from another seed. In rev-vdW-DF2 its top was over 0.1 eV lower (about 14% of a typical barrier) in 24, and that much higher in 11. Only 10 of the lower ones were converged saddles that lead to the products, and those were at most 0.5 eV lower.", "As a test of the program alone, VASP made r²SCAN+rVV10 single points on the same structures for 1099 steps of smaller fragments without spin. Its barriers differed from our DFT code's by a mean 0.004 eV (0.6% of their mean size), and by at most 0.03."], "outcome": "The top is a saddle that was converged on DFT's forces, with a negative curvature along its mode. DFT relaxations from its two sides gave the structures before and after it. Those could stop at 0.05 eV/Å, so either may be a shelf and no true minimum.", "top_above_the_reactants_eV": {"rev-vdW-DF2": 0.16, "r²SCAN+rVV10": 0.15, "optB88-vdW": 0.16, "RPBE": 0.15, "range": "0.01 eV, 6% of their mean size (0.01 eV without RPBE)"}, "top_above_the_free_molecule_eV": {"rev-vdW-DF2": -6.2, "r²SCAN+rVV10": -6.87, "optB88-vdW": -6.15, "RPBE": -4.67, "range": "2.20 eV, 37% of their mean size (0.72 eV without RPBE)", "signs": "agree"}, "reaction_energy_eV": {"rev-vdW-DF2": -1.0, "r²SCAN+rVV10": -1.1, "optB88-vdW": -0.95, "RPBE": -1.06, "range": "0.15 eV, 15% of their mean size (0.15 eV without RPBE)", "signs": "agree"}, "rates": {"about": "By transition-state theory, at kT/h over the highest in free energy of the top and the two sides, with no tunnelling, diffusion or count of equivalent paths. Where two fragments meet, a constant is per site, and is to be multiplied by both coverages. The adsorbate's atoms vibrate harmonically on a rigid slab, with imaginary modes and those under 50 cm⁻¹ raised to that, which understates the entropy of what is loosely bound.", "°C": [200, 300, 400], "forward": {"rev-vdW-DF2_zero_point_change_to_the_top_eV": -0.02, "rev-vdW-DF2_prefactor_over_the_top_at_300_°C_per_s": "6.5e+12", "log10_rate_constant_per_s": {"rev-vdW-DF2": [11.3, 11.5, 11.8], "r²SCAN+rVV10": [11.4, 11.7, 11.9], "optB88-vdW": [11.3, 11.6, 11.8], "RPBE": [11.4, 11.6, 11.8], "range": [0.1, 0.2, 0.1], "range_without_RPBE": [0.1, 0.2, 0.1]}}, "backward": {"rev-vdW-DF2_zero_point_change_to_the_top_eV": -0.02, "rev-vdW-DF2_prefactor_over_the_top_at_300_°C_per_s": "5.8e+12", "log10_rate_constant_per_s": {"rev-vdW-DF2": [0.6, 2.7, 4.2], "r²SCAN+rVV10": [-0.3, 2.0, 3.6], "optB88-vdW": [1.2, 3.2, 4.7], "RPBE": [0.1, 2.3, 3.9], "range": [1.5, 1.2, 1.1], "range_without_RPBE": [1.5, 1.2, 1.1]}}, "from_the_gas": {"about": "Of an ideal gas that is trapped at every collision, and then either leaves or takes this step, on 15 sites a nm².", "collisions_per_site_and_s_at_10_Pa": [6600.0, 6000.0, 5500.0], "log10_chance_per_collision": {"rev-vdW-DF2": [0.0, 0.0, 0.0], "r²SCAN+rVV10": [0.0, 0.0, 0.0], "optB88-vdW": [0.0, 0.0, 0.0], "RPBE": [0.0, 0.0, 0.0], "range": [0.0, 0.0, 0.0], "range_without_RPBE": [0.0, 0.0, 0.0]}}}, "in_rev-vdW-DF2": {"apart": {"RuO3*": "Ru to 5 Ru; O to 2 Ru; O to 1 Ru (×2)", "RuO2*": "Ru to 5 Ru; O to 2 Ru; O to 1 Ru", "O*": "O to 2 Ru"}, "along_the_path": {"before": {"eV_against_the_top_on_the_structures_mesh": -0.15, "parting_Ru1–O2_Å": 2.02, "bonded": "Ru to 5 Ru; O to 2 Ru; O to 1 Ru (×2)"}, "top": {"eV_against_the_top_on_the_structures_mesh": 0.0, "parting_Ru1–O2_Å": 2.48, "bonded": "Ru to 5 Ru; O to 3 Ru; O to 1 Ru (×2)"}, "after": {"eV_against_the_top_on_the_structures_mesh": -0.11, "parting_Ru1–O2_Å": 3.05, "bonded": "Ru to 5 Ru; O to 3 Ru; O to 1 Ru (×2)"}}, "at_the_top": {"bonds_to_the_slab_Å": {"Ru1–Ru(s)": [2.58, 2.68, 2.71, 2.8, 2.83], "O2–Ru(s)": [2.0, 2.04, 2.3], "O3–Ru(s)": [1.89], "O4–Ru(s)": [1.89]}, "own_bonds_Å": {"Ru1–O3": 1.87, "Ru1–O4": 1.91}, "bader_charge_e": -1.6, "bader_charges_e": {"Ru1": 0.85, "O2": -0.88, "O3": -0.78, "O4": -0.78}, "work_function_eV": {"clean": 4.87, "with_it": 5.18}, "d_band_centre_of_the_bonded_atoms_when_clean_eV": -1.45, "largest_move_of_a_slab_atom_Å": 0.14, "wavenumbers_cm-1": "159i 98 142 163 173 194 330 434 468 482 567 587", "structure_Å": "Ru1 0.00 0.00 0.79; O2 -2.25 1.05 0.78; O3 1.21 -1.30 1.37; O4 0.89 1.60 1.35; Ru(s) -0.11 1.32 -1.54; Ru(s) 0.16 -1.42 -1.51; Ru(s) -2.11 -0.33 -0.66; Ru(s) 2.11 1.62 -0.09; Ru(s) 2.41 -1.19 -0.09; Ru(s) -2.42 2.44 -0.71; Ru(s) -4.40 0.83 0.00"}}, "notes": ["No barrier was sought between the gas and its adsorbed state."], "run_times": ["a search for a fragment's poses with the learned potential PET-MAD (84 atoms): 440 s on 16 vCPUs (AMD EPYC).", "a search for a step's saddles with the learned potential PET-MAD (84 atoms): 712 s on 16 vCPUs (Intel Xeon).", "rev-vdW-DF2 search for a saddle and its ends in our DFT code, with the learned potential PET-MAD choosing the steps (84 atoms): 674 s on 16 vCPUs (AMD EPYC).", "rev-vdW-DF2 relaxation of a slab in our DFT code (80 atoms): 45 s on 16 vCPUs (AMD EPYC).", "rev-vdW-DF2 single point on a slab in our DFT code, with a search for lower electronic states, 3 runs (80 to 84 atoms): 29 to 1,581 s each on 16 vCPUs (AMD EPYC, Intel Xeon).", "r²SCAN+rVV10 single point on a slab in our DFT code, with a search for lower electronic states, 2 runs (80 to 84 atoms): 156 to 177 s each on 16 vCPUs (AMD EPYC).", "optB88-vdW single point on a slab in our DFT code, with a search for lower electronic states, 2 runs (80 to 84 atoms): 54 to 82 s each on 16 vCPUs (AMD EPYC, Intel Xeon).", "RPBE single point on a slab in our DFT code, with a search for lower electronic states, 2 runs (80 to 84 atoms): 37 to 267 s each on 16 vCPUs (AMD EPYC, Intel Xeon).", "searches for saddles and their ends with a learned potential, and not DFT (84 atoms): 22 s on one shared H100.", "rev-vdW-DF2 force constants of an adsorbate by finite differences in our DFT code (84 atoms): 479 s on 16 vCPUs (AMD EPYC)."]}